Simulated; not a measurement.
{"formula": "SrAu4Ge3", "space_group": "P4/mmm", "property": "electric field gradients and quadrupole couplings", "method": {"name": "r²SCAN", "program": "dft", "known_error": "These runs use's own PAW data, which differ from the ground state's."}, "notes": ["The gradients are for atoms at rest. Vzz is the tensor's principal value of largest size. A coupling is the size of eQVzz/h, for the isotope's tabulated quadrupole moment Q (Stone, IAEA, INDC(NDS)-0833, 2021). A site's number counts its element's sites in the structure's order.", "Spin–orbit coupling is left out, which can move the gradients at and beside Au. In our tests it moved some heavy elements' by next to nothing, and Bi's in Bi₂Se₃ by over half."], "caution": "Some of these results are doubtful; see the notes after them.", "structure": {"cell": {"a": 4.573, "c": 7.94}, "sites": [["Sr", "1a", 0, 0, 0], ["Au", "4i", 0, 0.5, 0.3131], ["Ge", "1b", 0, 0, 0.5], ["Ge", "2h", 0.5, 0.5, 0.1595]], "relaxed_in": "r²SCAN", "starting_structure": "a calculated one from the Alexandria database"}, "values": {"sites": {"Sr": {"Vzz_1e21_V_per_m2": -1.86, "asymmetry": 0.0, "isotope": "87Sr", "quadrupole_coupling_size_MHz": 13.7, "highest_NQR_line_MHz": 2.29}, "Au": {"Vzz_1e21_V_per_m2": 9.66, "asymmetry": 0.41, "Vzz_axis": "at right angles to c", "isotope": "197Au", "quadrupole_coupling_size_MHz": 128, "highest_NQR_line_MHz": 65.6}, "Ge1": {"Vzz_1e21_V_per_m2": 4.06, "asymmetry": 0.0, "isotope": "73Ge", "quadrupole_coupling_size_MHz": 19.3, "highest_NQR_line_MHz": 3.21}, "Ge2": {"Vzz_1e21_V_per_m2": 2.58, "asymmetry": 0.0, "isotope": "73Ge", "quadrupole_coupling_size_MHz": 12.2, "highest_NQR_line_MHz": 2.04}}}, "ground_state": {"method": "r²SCAN", "program": "dft", "energy_above_hull_meV_per_atom": 64, "magnetic_order": "none"}, "notes_on_the_results": {"notes": ["By Löwdin's projections in the DFT code, Au's d orbitals hold 9.64 electrons, and dxy + dx²−y² − (dxz + dyz)/2 − dz² is +0.01, with z along the axis of Vzz. These counts move charge from anions to cations, so they compare only between sites with like neighbours, and to about 0.03 electron. A positive imbalance makes Vzz more positive, but uneven p orbitals, which aren't counted, often outweigh it.", "The gradient at Au is less sure than the known error says. Those of linear gold(I) were 11 to 38% too small, and those of square-planar gold(III) up to 1.9 mm/s off, most of all where the measured one is near zero.", "At Sr, Ge1 and Ge2, a coarser mesh of k-points may change the gradient by up to a quarter, or by 0.04 × 10²¹ V/m² where it is small."]}, "run_times": {"this_property": ["r²SCAN single point with electric field gradients (8 atoms, 2,268 k-points): 68 s on 4 vCPUs (Intel Xeon).", "r²SCAN single point with electric field gradients on a coarser k-mesh as a check (8 atoms, 1,152 k-points): 62 s on 4 vCPUs (Intel Xeon).", "r²SCAN single point (8 atoms, 512 k-points): 17 s on 4 vCPUs (AMD EPYC).", "Together these used 9.8 vCPU-minutes."]}}